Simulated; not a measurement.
{"formula": "MnSnSbO6", "space_group": "C2/c", "property": "effective masses", "method": {"name": "r²SCAN+U without spin–orbit coupling or phonons, as the bare bands' conductivity masses, averaged over each edge's carriers at 300 K", "program": "The DFT code and BoltzTraP2 26.3.1", "known_error": "We have no test on magnets, whose masses depend strongly on the functional and the U."}, "notes": ["A carrier's mass is the harmonic mean over directions.", "The distance to the next band is the least at one k-point, among the states within 0.1 eV of the edge.", "A density-of-states mass is that of one band with both spins which would hold as many carriers.", "The moments are held in their order, which a real crystal may have lost at 300 K. Another order, even of nearly the same energy, can halve or double a heavy mass.", "These masses can depend strongly on the U, and with the same U two codes differed by a quarter in one of our tests. Real carriers in such a crystal may hop as small polarons, which are left out.", "Coordinates of k are in the reciprocal axes of the conventional cell.", "The remaining notes are on the crystal's structure and ground state.", "In our tests on oxides, the gap in r²SCAN with a U missed measured ones by 0.5 eV on average, and was about as often too wide as too narrow.", "r²SCAN+U can choose the wrong magnetic order, or give one to a crystal that really has none.", "With a U, an order of the d orbitals can distort a crystal far more than it really does."], "caution": "Some of these results are doubtful; see the notes after them.", "values": {"electron_mass_mₑ": 1.2, "electron_masses_by_direction_mₑ": {"at 20° from [101]": 0.55, "at 10° from [10−1]": 2.4, "along b": 3.3}, "electron_density_of_states_mass_mₑ": 1.5, "effective_density_of_conduction_states_at_300_K_per_cm3": 4.7e+19, "conduction_bottom_at": "near k = (0.38, 0, 0.28)", "distance_to_the_next_conduction_band_of_its_spin_eV": 0.51, "distance_to_the_conduction_bottom_of_the_other_spin_eV": 1.97, "hole_mass_mₑ": 2.0, "hole_masses_by_direction_mₑ": {"along [101]": 1.4, "along b": 1.5, "at 28° from a": 9.1}, "hole_density_of_states_mass_mₑ": 1.6, "effective_density_of_valence_states_at_300_K_per_cm3": 5.3e+19, "valence_top_at": "zone-boundary point k = (0, 1, 0)", "distance_to_the_next_valence_band_of_its_spin_eV": 0.2, "distance_to_the_valence_top_of_the_other_spin_eV": 0.2}, "structure": {"cell": {"a": 5.124, "b": 9.164, "c": 8.779, "beta": 91.16}, "sites": [["Mn", "4a", 0, 0, 0], ["Sn", "4e", 0, 0.3206, 0.25], ["Sb", "4e", 0, 0.6523, 0.25], ["O", "8f", 0.1684, 0.4939, 0.372], ["O", "8f", 0.1696, 0.191, 0.8679], ["O", "8f", 0.1745, 0.1509, 0.3766]], "relaxed_in": "r²SCAN+U (U = 1.7 eV on Mn)", "starting_structure": "a calculated one from the Alexandria database"}, "ground_state": {"method": "r²SCAN+U", "program": "dft", "energy_above_hull_meV_per_atom": 140, "magnetic_order": "ferromagnetic"}, "notes_on_the_results": {"notes": ["The gap of these bands, 0.82 eV, is well under HSE06's, 2.22, but HSE06 can overstate the gaps of such compounds, so either may be the nearer.", "The remaining notes are on the crystal's structure and ground state.", "The crystal's relaxation began in space group P-31c with 18 atoms in the primitive cell, and didn't keep that symmetry."]}, "run_times": {"this_property": ["r²SCAN+U single point with band energies, 6 runs (18 atoms, 180 k-points, spin-polarised): from 12 s (bands at 1 k-point) to 67 s (bands at 320 k-points) on 16 vCPUs (AMD EPYC), summing to 3.8 min.", "BoltzTraP2, band interpolation and Boltzmann transport (18 atoms, 8 bands, 593 irreducible k-points): 8 s on 4 vCPUs (Intel Xeon).", "Together these used 61 vCPU-minutes."]}}